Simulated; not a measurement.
{"formula": "Hf2NbIn", "space_group": "P4/mmm", "property": "relaxed structure and formation energy", "method": {"name": "r²SCAN", "program": "dft", "known_error": "On alloys and other crystals with few anions or none in our tests, it missed measured formation enthalpies by 0.05 eV per atom and volumes by 1.5% on average. Its competing phases and elements may have used one too. Put on one zero, their energies agreed within 0.13 meV per atom in nine of ten, but about one magnetic run in fifty ended in another state."}, "notes": ["A learned potential took the relaxation's first steps, and DFT finished it. No distortion of lower symmetry was looked for, except any that an order of spins or orbitals brings, so the crystal may be unstable against one.", "The values with spin–orbit coupling rest on a further run, with no atom moved. All the others leave it out.", "The hull is built from a list of measured and predicted phases of these elements, in the same method. Most of those were relaxed by a learned potential and then loosely by DFT, which in a few left the potential's cell as it was.", "In our tests the cohesive energies of 22 transition metals missed by 0.4 eV per atom on average, and a compound carries its elements' errors in proportion.", "The states at the Fermi level are averaged over about 0.1 eV.", "The formation energy is relative to hcp Hf, bcc Nb and tetragonal In.", "Our list of phases has no other structure of this formula, so none was compared."], "structure": {"cell": {"a": 3.517, "c": 6.753}, "sites": [["Hf", "2g", 0, 0, 0.231], ["Nb", "1c", 0.5, 0.5, 0], ["In", "1d", 0.5, 0.5, 0.5]], "relaxed_in": "r²SCAN", "before_relaxation": {"source": "a calculated one from the Open Quantum Materials Database", "space_group": "P4/mmm", "cell": {"a": 3.524, "c": 6.763}, "sites": [["Hf", "2g", 0, 0, 0.2296], ["Nb", "1c", 0.5, 0.5, 0], ["In", "1d", 0.5, 0.5, 0.5]]}}, "values": {"formation_energy_eV_per_atom": -0.183, "energy_above_hull_meV_per_atom": 0, "cohesive_energy_eV_per_atom": 5.57, "band_gap_eV": 0.0, "states_at_fermi_level_per_eV_per_atom": 0.83, "unenhanced_sommerfeld_coefficient_mJ_per_K2_per_mol_of_atoms": 1.95, "density_g_per_cm3": 11.22, "volume_Å3_per_atom": 20.89, "magnetic_order": "none", "formation_energy_with_spin_orbit_eV_per_atom": -0.186, "band_gap_with_spin_orbit_eV": 0.0, "states_at_fermi_level_with_spin_orbit_per_eV_per_atom": 0.83, "dimensions_of_bonding": 3, "is_polar": false, "nearest_neighbours_Å": {"Hf–Nb": 2.94, "Hf–In": 3.08}, "neighbours": {"Hf": "4 Nb at 2.94 Å, 4 In at 3.08 Å and 6 Hf (1 at 3.12, 4 at 3.52 and 1 at 3.63 Å)", "Nb": "8 Hf at 2.94 Å, 2 In at 3.38 Å and 4 Nb at 3.52 Å", "In": "8 Hf at 3.08 Å, 2 Nb at 3.38 Å and 4 In at 3.52 Å"}, "lowest_mixture_of_other_formulas": [{"formula": "Hf2Nb2In", "space_group": "I4/mmm", "share_of_atoms": 0.625, "formation_energy_eV_per_atom": -0.153, "structure_is_by_analogy": true}, {"formula": "Hf2In", "space_group": "I4/mmm", "share_of_atoms": 0.375, "formation_energy_eV_per_atom": -0.22, "structure_is_by_analogy": true}], "energy_above_that_mixture_meV_per_atom": -5}, "notes_on_the_results": {"notes": ["The relaxed crystal is itself among the listed phases, one from OQMD.", "No lower state came from starting with parallel or opposed spins."]}, "run_times": {"relaxation_and_ground_state": ["The learned potential PET-MAD, first guess at the structure, which DFT may not use (4 atoms): 11 s on 4 vCPUs (AMD EPYC).", "r²SCAN single point, 12 runs: from 7 s (4 atoms, 100 k-points, spin-polarised) to 26 s (8 atoms, 250 k-points, spin-polarised, light settings) on 4 vCPUs (AMD EPYC), summing to 2.5 min.", "r²SCAN relaxation (4 atoms, 432 k-points, 5 steps): 16 s on 4 vCPUs (AMD EPYC).", "r²SCAN relaxation (4 atoms, 2,560 k-points, 5 steps): 13 s on 16 vCPUs (AMD EPYC).", "r²SCAN single point with band energies (4 atoms, 512 k-points, bands at 242 k-points): 20 s on 4 vCPUs (AMD EPYC).", "r²SCAN single point with density of states (4 atoms, 1,728 k-points): 20 s on 4 vCPUs (AMD EPYC).", "r²SCAN+SOC single point with density of states (4 atoms, 1,728 k-points): 19 s on 16 vCPUs (AMD EPYC).", "Together these used 23 vCPU-minutes."]}}